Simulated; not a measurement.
{"defect": "a vacancy of O", "place": "1.4 Å from the electrode's outer plane at interface 2", "stack": "orthorhombic Hf₀.₅Zr₀.₅O₂ between W(001) electrodes with 6.0 more O per nm²", "series": ["A vacancy of O (3-fold in the interior), in a stack of orthorhombic Hf₀.₅Zr₀.₅O₂ between W(001) electrodes with 6.0 more O per nm², by its depth", "A vacancy of O at the interface, for orthorhombic Hf₀.₅Zr₀.₅O₂ between electrodes, by the electrode", "A vacancy of O (4-fold in the interior), in a stack of orthorhombic Hf₀.₅Zr₀.₅O₂ between W(001) electrodes with 6.0 more O per nm², by its depth"], "model": "The clean cell has 274 atoms and an area of 133 Å², with sides of 11.4 and 11.7 Å. It repeats the electrode and the oxide with no vacuum, so it's a shorted capacitor with two interfaces, whose outer planes of metal are 18.6 Å apart. The electrode is 6 atomic planes of bcc W(001). It's strained by +3.0% and −1.2% in the plane, to fit the oxide, which has r²SCAN's lattice. The oxide has 8 O atoms beyond its formula for each interface. Its interior is polarised across the layers, from interface 2 towards interface 1, and its planes of Hf and Zr alternate. From interface 1 to 2, its planes of 10 cations have 18, 20, 20, 20, 20, 20 and 18 O atoms before, between and after them. The learned potential PET-MAD annealed its faces from 2200 K, with springs that kept the electrode whole and the layers from mixing. r²SCAN took the lowest of 3 such stacks, tried 14 local disturbances on it (none of the last round lowered it by over 0.06 eV), and relaxed its atoms and period. It is one model, and a real interface has many structures. ", "method": "Plane-wave PAW DFT, with waves that fade out about a cutoff of 510 eV and end at 561, a shifted 2×2×1 k-mesh and 0.2 eV of Gaussian smearing, extrapolated to none. The meta-GGA r²SCAN relaxed all the atoms. The screened hybrid HSE06, the meta-GGA LAK and the GGA PBEsol are single points on its structures. Each functional's last run had a search for lower electronic states, and a free spin unless a note says otherwise. A hybrid gives the oxide the widest gap of these, and is the least suited to the metal. The learned potential PET-MAD relaxed 9 starts at this site. r²SCAN relaxed 1 of the resulting forms. Before r²SCAN's lowest form was chosen, another learned potential relaxed 64 distortions of the best so far, which gave no new form to try. The lattice is the clean stack's. Every formation energy includes r²SCAN's step to a 4×4×1 mesh, which is +0.00 eV. The oxide's band edges are its bulk's in the same functional, lined up by the potential at its inner atoms. The cell is neutral, so any charge on the defect comes from the electrodes, whose Fermi level sets it. Every value is for this cell's 7.5 × 10¹³ defects per cm², with no correction to a lone defect. Inside the oxide that density favours smaller charges, lowers a positive defect's levels and raises a negative one's. No value has vibrations or temperature.", "known_errors": "Against 10 measured barriers for electrons, in stacks with stoichiometric interfaces, HSE06 was 1.34 eV off on average (42% of their size), mostly too low. That failed our check, as it did no better between like cases than predicting no change. Against 8 measured barriers for electrons, in stacks with oxidised interfaces, HSE06 was 0.80 eV off on average (25% of their size), mostly too low. That failed our check, as it did no better between like cases than predicting no change. A defect's shift of the barrier had the measured sign in 9 of 9 cases in HSE06, as a median over sites, though 7 of those medians were under 0.1 eV. No formation energy or size of a shift was checked. Where this model's barriers differ from a real gate's, a defect inside the oxide can take another charge there, and its energy differs by about its charge times that. In r²SCAN, doubling the cell's area (at one k-point) lowered the formation energies of charged defects inside the oxide by 0.07 to 0.21 eV in HfO₂ (four cases, averaging 3.5% of their mean size) and by 0.4 to 0.5 eV in SiO₂ (three, 23%). It moved two in amorphous Al₂O₃ by −0.1 and +0.7 eV, the second of which had rebuilt the small cell's glass, and two at an interface by up to 0.06 eV. A harder search, from other random starts, agreed within 0.02 eV in 22 of 23 sampled cases, and lowered one O vacancy in a glass by 1.4 eV (23%). Both used only PET-MAD. Further starts from another learned potential lowered 5 of 50 cases by over 0.1 eV, by a median of 0.4 eV (19%) and up to 4.8, and the method says whether this case had those. No search annealed, so a lower form can still be missed, above all in a glass.", "notes": ["In every relaxation with r²SCAN the vacancy hopped or its surroundings rebonded, so those values are of what it became. The place, bonds and peaks given are the first site's, and it may now lie several Å from there.", "In r²SCAN O273 has left its site, 1.5 Å from the electrode's outer plane at interface 2, for a place 2.6 Å away and 1.4 Å from the electrode's outer plane at interface 2. So the values are of the defect together with that rearrangement."], "conventions": "A formation energy exchanges atoms with O₂ molecules. Edges and peaks count from the Fermi level, and the near atoms' places from the defect, with z rising through the oxide from interface 1 to 2. The barrier runs from the Fermi level to the oxide's conduction edge. The bands' shift fades towards a far electrode because the two are shorted. A peak is one in the density of Kohn–Sham states on the oxide's atoms near the defect, between −5 and +2.8 eV, and isn't a charge transition level. An orbital of both spins that lay wholly on those atoms would count as two states. The energy of moving this site's O atom elsewhere is the vacancy's formation energy plus that of the O in its new place, in a separate cell with r²SCAN's structure, so the two don't interact. A negative scavenging energy means that the electrode's interior would take it. An O that is added at the interface often takes another's site and pushes that one along it or into the oxide, so its energy depends on this model's structure.", "the_site_in_the_clean_stack_in_r²SCAN": [{"atom": "O250", "bonds_angstrom": ["Hf 2.09", "W 2.09", "W 2.14"], "bader_charge": -1.29}], "formation_energy_eV": {"HSE06": 3.64, "LAK": 3.95, "r²SCAN": 3.91, "PBEsol": 3.69}, "scavenging_energies_eV": {"between the electrode's inner atoms": {"HSE06": 3.93, "LAK": 4.25, "r²SCAN": 3.81, "PBEsol": 3.35}}, "moving_its_O_to_the_nearer_interface_eV": {"HSE06": 0.59, "LAK": 1.05, "r²SCAN": 0.67, "PBEsol": 0.29}, "electron_barrier_of_the_clean_interface_eV": {"HSE06": 2.1, "LAK": 1.74, "r²SCAN": 1.69, "PBEsol": 1.4}, "agreement_of_the_functionals": {"formation_energy": "the same sign in all, with a spread of 0.31 eV, or 8% of its mean size"}, "relaxed_structure": {"r²SCAN": {"bonds_angstrom": {"Hf240": {"O231": 2.01, "O273": 2.05, "O222": 2.09, "O230": 2.1, "O225": 2.12, "O271": 2.23}, "W6": {"O270": 1.95, "O273": 2.14, "W26": 2.71, "W22": 2.71, "W21": 2.73, "W17": 2.75, "W32": 3.11, "W10": 3.32, "W11": 3.34}, "W5": {"O273": 2.07, "O271": 2.2, "W17": 2.52, "W16": 2.68, "W20": 2.91, "W21": 2.94, "W31": 3.18, "W4": 3.19}}, "distances_across_the_vacancy_angstrom": {"W6–W5": {"now": 3.03, "clean": 3.05}, "Hf240–W5": {"now": 3.1, "clean": 3.12}, "Hf240–W6": {"now": 4.16, "clean": 4.17}}, "new_bonds_between_host_atoms_angstrom": {"W5–O271": 2.2, "W6–O273": 2.14}, "broken_bonds_angstrom": {"W4–O273": 4.86, "W5–W9": 3.68}, "largest_move_of_a_host_atom_angstrom": {"within 5 Å": 2.64, "beyond": 0.2}, "near_atoms_angstrom": {"O273": [-0.02, -0.06, -0.03], "W5": [1.41, -0.57, 1.38], "Hf240": [1.1, -0.45, -1.71], "W6": [-1.3, 0.79, 1.46], "O271": [2.56, 0.36, -0.24], "O270": [-2.45, 1.53, 0.07], "O225": [-0.71, -0.84, -2.74], "O222": [0.78, 1.36, -2.71], "O255": [1.57, 2.93, -0.19], "W17": [0.94, 1.33, 2.97], "W21": [-0.92, -1.47, 2.95], "Hf246": [-2.42, -1.79, -1.77], "Hf239": [0.02, 3.12, -1.65], "O237": [-1.62, 2.06, -2.38], "O230": [1.15, -2.47, -2.27], "O258": [-3.33, -1.21, -0.14], "O272": [-1.53, -3.32, -0.43], "W11": [0.61, 3.53, 1.45], "O231": [2.87, -0.4, -2.64], "W10": [-3.13, -1.98, 1.54], "W20": [1.72, -3.05, 2.87], "W26": [-1.64, 3.02, 2.96], "W22": [-3.49, 0.3, 2.99], "W16": [3.56, -0.43, 2.97], "W32": [-1.28, 0.81, 4.57], "W31": [1.32, -0.93, 4.54], "W4": [3.92, -2.54, 1.36]}}}, "electrons": {"HSE06": {"oxide_edges_nearest_the_defect_in_the_clean_stack_eV": {"valence": -3.46, "conduction": 2.1}, "those_edges_as_the_layer_of_defects_shifts_them_eV": {"valence": -3.52, "conduction": 2.04}, "peaks_that_it_adds_in_that_gap": "none found", "bader_electrons_gained_by_the_electrode": 0.88, "bader_charges": {"Hf240": 2.71, "W6": 0.86, "W5": 0.57}, "their_changes_from_the_clean_stack": {"Hf240": -0.05, "W6": -0.06, "W5": -0.29}, "spin_on_the_near_atoms_muB": 0.0, "shift_of_the_oxide's_bands_eV_by_distance_from_that_interface": {"4 Å": -0.06, "7 Å": -0.07, "10 Å": -0.06, "12 Å": -0.05, "15 Å": -0.02}}, "LAK": {"oxide_edges_nearest_the_defect_in_the_clean_stack_eV": {"valence": -2.84, "conduction": 1.74}, "those_edges_as_the_layer_of_defects_shifts_them_eV": {"valence": -2.91, "conduction": 1.67}, "peaks_that_it_adds_in_that_gap": "none found", "bader_electrons_gained_by_the_electrode": 0.88, "bader_charges": {"Hf240": 2.71, "W6": 0.86, "W5": 0.57}, "their_changes_from_the_clean_stack": {"Hf240": -0.05, "W6": -0.06, "W5": -0.3}, "spin_on_the_near_atoms_muB": 0.0, "shift_of_the_oxide's_bands_eV_by_distance_from_that_interface": {"4 Å": -0.07, "7 Å": -0.07, "10 Å": -0.06, "12 Å": -0.05, "15 Å": -0.02}}, "r²SCAN": {"oxide_edges_nearest_the_defect_in_the_clean_stack_eV": {"valence": -2.76, "conduction": 1.69}, "those_edges_as_the_layer_of_defects_shifts_them_eV": {"valence": -2.82, "conduction": 1.63}, "peaks_that_it_adds_in_that_gap": "none found", "bader_electrons_gained_by_the_electrode": 0.85, "bader_charges": {"Hf240": 2.66, "W6": 0.84, "W5": 0.56}, "their_changes_from_the_clean_stack": {"Hf240": -0.05, "W6": -0.05, "W5": -0.28}, "spin_on_the_near_atoms_muB": 0.0, "shift_of_the_oxide's_bands_eV_by_distance_from_that_interface": {"4 Å": -0.06, "7 Å": -0.06, "10 Å": -0.05, "12 Å": -0.04, "15 Å": -0.02}}, "PBEsol": {"oxide_edges_nearest_the_defect_in_the_clean_stack_eV": {"valence": -2.47, "conduction": 1.4}, "those_edges_as_the_layer_of_defects_shifts_them_eV": {"valence": -2.51, "conduction": 1.36}, "peaks_that_it_adds_in_that_gap": "none found", "bader_electrons_gained_by_the_electrode": 0.8, "bader_charges": {"Hf240": 2.54, "W6": 0.81, "W5": 0.56}, "their_changes_from_the_clean_stack": {"Hf240": -0.05, "W6": -0.05, "W5": -0.25}, "spin_on_the_near_atoms_muB": 0.0, "shift_of_the_oxide's_bands_eV_by_distance_from_that_interface": {"4 Å": -0.04, "7 Å": -0.05, "10 Å": -0.04, "12 Å": -0.03, "15 Å": -0.01}}}, "run_times": ["search of the defect's forms with the learned potential PET-MAD, 3 runs (273 to 275 atoms): 326 to 685 s each on 16 vCPUs (AMD EPYC).", "relaxation with r²SCAN, 15 runs (273 to 275 atoms): 97 to 389 s each on 32 vCPUs (AMD EPYC, Intel Xeon).", "single point with r²SCAN, 8 runs (273 to 275 atoms): 347 to 1,654 s each on 32 vCPUs (AMD EPYC, Intel Xeon).", "relaxations with a learned potential, and not DFT, 3 runs (273 to 275 atoms): 10 to 13 s each on one shared H100.", "single point with HSE06, 4 runs (273 to 275 atoms): 275 to 420 s each on one H200.", "single point with LAK, 4 runs (273 to 275 atoms): 2,772 to 4,591 s each on 32 vCPUs (AMD EPYC, Intel Xeon).", "single point with PBEsol, 4 runs (273 to 275 atoms): 509 to 1,159 s each on 32 vCPUs (AMD EPYC, Intel Xeon).", "survey of an interstitial's places with the learned potential PET-MAD, 2 runs (275 atoms): 185 to 236 s each on 16 vCPUs (AMD EPYC)."]}